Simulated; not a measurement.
{"formula": "PdAgAu4", "space_group": "C2/m", "property": "Bader charges", "method": {"name": "r²SCAN, with Bader's analysis of the density", "program": "our DFT code", "known_error": "In our tests on over 100 crystals, our DFT code's and VASP's mean charges of an element differed by 0.01 e in the median, and by about 0.3 e at most, in perchlorates, where our DFT code's match a calculation with all the electrons."}, "notes": ["A Bader charge is not an oxidation state: in a salt it's usually smaller, and in an alloy it also counts how the atoms share the space.", "Our own script averages the atoms' charges, and gives any maximum of the density on a bond between two like atoms of a non-metal or metalloid to those atoms.", "Electrons between the atoms, as in an electride, count as an atom's unless the density has a maximum there.", "The values leave out spin–orbit coupling."], "values": {"mean_charges_e": {"Pd": 0.04, "Ag": 0.27, "Au": -0.08}, "mean_basin_volumes_Å3": {"Pd": 15.9, "Ag": 15.3, "Au": 17.9}}, "structure": {"cell": {"a": 7.613, "b": 4.83, "c": 5.651, "beta": 98.1}, "sites": [["Pd", "2a", 0, 0, 0], ["Ag", "2c", 0, 0, 0.5], ["Au", "4i", 0.3325, 0, 0.3285], ["Au", "4i", 0.3329, 0, 0.8322]], "relaxed_in": "r²SCAN", "starting_structure": "a calculated one from the Alexandria database"}, "ground_state": {"method": "r²SCAN", "program": "our DFT code", "energy_above_hull_meV_per_atom": 25, "magnetic_order": "none"}, "run_times": {"this_property": ["Our DFT code, r²SCAN single point with Bader charges (6 atoms, 972 k-points): 66 s on 4 vCPUs (Intel Xeon)."]}}